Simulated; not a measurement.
{"formula": "ZnBeSe2", "space_group": "I-42d", "property": "point defect", "of": {"defect": "Be vacancy"}, "method": {"name": "r²SCAN supercell at one k-point, searched from several starting structures in PBEsol, corrected for its size, and set against HSE06's band edges", "program": "VASP 6.6.1, with our DFT code for the band edges and the permittivity, and pydefect 0.10.1 for the correction", "known_error": "This sort of defect wasn't checked systematically, but donors' levels deeper than 0.1 eV were 0.4 eV from measured ones on average, and anion vacancies' 0.6 eV, and localised holes were up to 0.8 eV too deep; formation energies were 0.5 eV off for Schottky and Frenkel pairs, nearly all in halides, and a like calculation of neutral oxygen vacancies was 0.8 eV off."}, "notes": ["Charges from +4 to −2 were calculated, in a supercell of 48 atoms whose images lie 10.1 Å apart. There, at one mean-value k-point, away from Γ, VASP relaxed 34 defect structures with PBEsol, and then, with r²SCAN, the best at each charge that the defect held. A relaxation stops, often at its first step in the second functional, once it is predicted to gain under 4 meV more in the first or 8 meV in the second, and that gain is counted. One that runs out of steps may have up to 50 meV left. The size correction (after Kumagai and Oba) uses a static permittivity of 8.6 to 8.7 by axis.", "At a charge of 0 or above, the vacancy's holes can bond the anions around it in many ways. So further starting structures brought those anions together, or moved one towards the empty site. The most promising new structures, if any, were also relaxed in r²SCAN, and count where it finds them clearly lower. A still lower one isn't ruled out.", "The remaining notes are on the crystal's structure and ground state.", "The gap in r²SCAN is typically 20 to 30% too narrow, by our tests."], "caution": "Some of these results are doubtful; see the notes after them.", "structure": {"cell": {"a": 5.434, "c": 10.711}, "sites": [["Zn", "4a", 0, 0, 0], ["Be", "4b", 0, 0, 0.5], ["Se", "8d", 0.2815, 0.25, 0.125]], "relaxed_in": "r²SCAN", "starting_structure": "a calculated one, made by putting other elements into a structure from the Materials Project or the Crystallography Open Database and relaxing it with the learned potential PET-OMat"}, "values": {"host_band_gap_eV": 3.61, "stable_charges": [0, -1, -2], "further_charges_may_be_stable": true, "transition_levels": [{"charges": "0/-1", "above_valence_band_eV": null, "below_conduction_band_eV": null}, {"charges": "-1/-2", "above_valence_band_eV": 1.35, "below_conduction_band_eV": 2.26}], "formation_energy_with_fermi_level_at_valence_band_top_eV": {"0": null, "-1": 2.51, "-2": 3.86}, "formation_energy_with_fermi_level_in_mid_gap_eV": 0.25, "growth_for_these_energies": {"favours_the_defect": "most", "chemical_potentials_from_elements_at_0_K_eV": {"Be": -1.88}, "in_equilibrium_with": ["the phases into which the crystal would decompose, in its place", "elemental Se", "solid BeSe from the Materials Project"]}, "opposite_growth": {"chemical_potentials_from_elements_at_0_K_eV": {"Be": -0.18}, "in_equilibrium_with": ["the phases into which the crystal would decompose, in its place", "elemental Zn", "solid BeSe from the Materials Project", "solid ZnSe from the Materials Project"], "adds_to_formation_energy_eV": 1.7}, "unpaired_electrons": {"-1": 1, "-2": 0}}, "ground_state": {"method": "r²SCAN", "program": "our DFT code", "energy_above_hull_meV_per_atom": 10, "magnetic_order": "none"}, "notes_on_the_results": {"notes": ["Aligned by the mean electrostatic potential, HSE06's valence-band top lies 0.34 eV below r²SCAN's, and its conduction-band bottom 0.11 eV above r²SCAN's, whose gap is 3.16 eV with the supercell's settings. Unless it is said below, a deep level stays put while those edges move, so its depth changes by that edge's shift.", "The level (0/−1) isn't given: a further hole may well be held like the one before it, but this method can't show how deeply. At the level (−1/−2) the hole is localised on a single Se (one with 1 Be and 2 Zn neighbours), though it is at the point of spreading. Its energy is taken from the orbital that it empties, in the distorted cell with that orbital filled, since r²SCAN would spread it out, and moves with the valence-band top from r²SCAN to HSE06. In our tests holes that spread this far over their neighbours came out 0.2 to 0.3 eV too deep in a cell of the usual size. It isn't known whether the defect can turn positive.", "At a charge of −2, its 4 nearest Se (at first 2.25 Å away) move by under 0.05 Å on average. At a charge of −1 the defect has the localised hole. 43% of its orbital is on one Se, with 13% on another Se nearby. The first Se's bond to Be, of 2.17 Å, lengthens by 0.05 Å, and its 2 bonds to Zn, of 2.37 Å, lengthen by 0.06 Å.", "These energies put the crystal 10 meV per atom above its competing phases of other formulas, which is within the functional's error, so it is taken as level with them, which narrows the chemical potentials' range or fixes them.", "The following capture's numbers are only for information, and aren't settled, since the carrier is loosely trapped, and in GaN such a one's emission came out 0.8 eV too low. At a charge of −1 the defect can capture an electron from the conduction-band bottom, which frees 2.26 eV. The atoms then move, by 2.3 amu^½ Å in mass-weighted distance, and give 0.26 eV to phonons, so the emission peaks at 2.00 eV. Of that relaxation, 0.10 eV is the correction for the cell's size, mostly for the ions' polarisation beyond it. The motion and its forces are only those within the cell. By the forces that set off that motion, the phonons' mean energy is 37 meV, and so the Huang–Rhys factor is 7.0. That makes the band 0.23 eV wide at half its height in the cold, and 0.30 eV at 300 K. The two states' parabolas cross 3.8 eV up, which is the classical barrier to capture without light. Any error in HSE06's gap passes into these energies.", "These further numbers aren't settled. States at a charge of +2 and 0 aren't counted, since this method can't put a further, loosely held hole on the same footing as the trapped first one. If they are counted, then by r²SCAN's own states, at +4, +3, +2, +1, 0, −1 and −2, without the trapped one, (+2/0) lies 0.27 eV above the valence-band top, and (0/−1) lies 0.63 eV above the valence-band top. A carrier in a wide orbital is counted from its band edge there, and moves with it from r²SCAN to HSE06. The energy of so spread a hole depends on the cell. At its one k-point, the perfect crystal's highest filled level lies 0.16 eV below the valence-band top.", "With the Fermi level at the valence-band top, Zn on Be's site and a distant vacancy of Zn together cost 0.6 eV less, so there this vacancy may turn into such a pair.", "These numbers aren't settled, and are only for information. With the Fermi level at the valence-band top, the formation energy came out at 2.41 eV or less at a charge of 0. A bound isn't a run's energy, but that of the next charge with a weakly bound carrier added.", "With the Fermi level less than 1.68 eV below the conduction-band bottom its energy is below zero, so it would form until it had pushed the Fermi level back.", "HSE06 often makes so wide a gap too narrow, by a few tenths of an eV or, in the widest, by over 2 eV, so levels may lie further from one edge or both than is given, and one just inside the true gap may be missed. The edges' error also passes into the formation energies of charged states, and of those with a shallow or localised carrier."]}, "run_times": {"this_property": ["Our DFT code, r²SCAN single point (8 atoms, 75 k-points): 7 s on 4 vCPUs (AMD EPYC).", "Our DFT code, HSE06 single point with band energies (8 atoms, 32 k-points, bands at 1 k-point): 26 s on 16 vCPUs (AMD EPYC).", "Our DFT code, r²SCAN single point with band energies (8 atoms, 147 k-points, bands at 4 k-points): 8 s on 4 vCPUs (AMD EPYC).", "Our DFT code, r²SCAN DFPT Γ-point phonons, permittivity and Born charges with their ground state (8 atoms, 75 k-points, further k-points of its own for the field's response): 17 s on 16 vCPUs (AMD EPYC).", "pydefect, finite-size charge corrections, 41 runs: 2 to 4 s each on 4 vCPUs, summing to 1.7 min.", "Its runs, timed or not, include those on the perfect crystal, and any on an element, but not those behind its hull of competing phases."]}}